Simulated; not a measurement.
{"formula": "BiRuTe", "space_group": "P2_1/c", "property": "Seebeck coefficient against doping and temperature", "of": {"carriers": "electrons"}, "method": {"name": "Boltzmann equation at a constant relaxation time, on r²SCAN's bands with spin–orbit coupling", "program": "The DFT code and BoltzTraP2 26.3.1", "known_error": "In our tests on 18 doped crystals with gaps under 1 eV in r²SCAN, it missed 76 measured coefficients by 24 μV/K in the median, and nine in ten by under 100."}, "notes": ["BoltzTraP2 interpolated the bands from 407 k-points that symmetry leaves distinct, and misses further points near the edges by about 2 meV.", "The undoped values hang on the gap, and the coefficient above all on the assumption that electrons and holes have the same relaxation time. At 300 K they hold only for a perfect crystal, since a real one's defects can outnumber so few carriers.", "Each mass is that of one parabolic band with as many electrons and the same conductivity or Seebeck coefficient. Those are of the electrons alone, and count the undoped crystal's own among them.", "The values without an axis are for grains of all orientations side by side. In so low a symmetry the axes are the conductivity's principal ones, which are found anew at each doping and temperature.", "While one sign of carrier conducts, the coefficient depends on how the relaxation time changes with energy, and not on its length. The second set of values has scattering in proportion to the density of states, which in doped crystals missed measurements by more, nearly always falling short, and sometimes had the wrong sign.", "Doping only moves the Fermi level in the static crystal's bands, which is crude at 10²¹ per cm³. Phonon drag and polarons are left out, and whether the crystal can be so doped or so heated isn't calculated.", "The remaining notes are on the crystal's structure and ground state.", "Without spin–orbit coupling, the gap in r²SCAN of a compound of Pb, Bi or Po can be far wider than the real one, as it is in PbTe and Bi₂Te₃."], "caution": "Some of these results are doubtful; see the notes after them.", "structure": {"cell": {"a": 6.806, "b": 6.679, "c": 6.845, "beta": 114.38}, "sites": [["Bi", "4e", 0.1407, 0.143, 0.3797], ["Ru", "4e", 0.286, 0.5067, 0.2963], ["Te", "4e", 0.349, 0.6363, 0.6758]], "relaxed_in": "r²SCAN", "starting_structure": "a calculated one, made by putting other elements into a structure from the Materials Project or the Crystallography Open Database and relaxing it with the learned potential PET-OMat"}, "values": {"net_doping_per_cm3": [1e+18, 1e+19, 1e+20, 1e+21], "seebeck_coefficient_microvolt_per_K": {"300 K": [-496, -301, -138, -52], "600 K": [-171, -390, -238, -106], "900 K": [-72, -149, -287, -150]}, "seebeck_coefficient_with_scattering_by_density_of_states_microvolt_per_K": {"300 K": [-436, -241, -79, 23], "600 K": [-163, -308, -149, -8], "900 K": [-81, -131, -192, -48]}, "seebeck_coefficient_by_axis_microvolt_per_K": {"best conducting": {"300 K": [-478, -284, -145, -50], "600 K": [-254, -403, -241, -98], "900 K": [-135, -202, -287, -136]}, "second": {"300 K": [-506, -312, -124, -48], "600 K": [-195, -378, -223, -97], "900 K": [-80, -155, -273, -137]}, "third": {"300 K": [-539, -343, -163, -63], "600 K": [47, -382, -273, -143], "900 K": [48, -40, -318, -204]}}, "conductivity_over_relaxation_time_1e18_per_ohm_m_s": {"300 K": [0.045, 0.45, 4.4, 34], "600 K": [0.15, 0.42, 3.8, 27], "900 K": [0.98, 1.0, 3.0, 22]}, "conductivity_over_relaxation_time_by_axis_1e18_per_ohm_m_s": {"best conducting": {"300 K": [0.065, 0.64, 5.9, 49], "600 K": [0.18, 0.57, 5.2, 38], "900 K": [1.2, 1.3, 4.1, 29]}, "second": {"300 K": [0.057, 0.57, 5.5, 37], "600 K": [0.17, 0.52, 4.5, 29], "900 K": [1.1, 1.2, 3.4, 23]}, "third": {"300 K": [0.013, 0.13, 1.7, 16], "600 K": [0.087, 0.18, 1.6, 14], "900 K": [0.69, 0.69, 1.6, 13]}}, "undoped_seebeck_coefficient_microvolt_per_K": {"300 K": -4, "600 K": -54, "900 K": -63}, "undoped_seebeck_coefficient_with_scattering_by_density_of_states_microvolt_per_K": {"300 K": -7, "600 K": -72, "900 K": -75}, "undoped_seebeck_coefficient_by_axis_microvolt_per_K": {"best conducting": {"300 K": -22, "600 K": -150, "900 K": -127}, "second": {"300 K": -147, "600 K": -72, "900 K": -71}, "third": {"300 K": 290, "600 K": 147, "900 K": 57}}, "undoped_conductivity_over_relaxation_time_1e18_per_ohm_m_s": {"300 K": 0.00092, "600 K": 0.14, "900 K": 0.98}, "undoped_conductivity_over_relaxation_time_by_axis_1e18_per_ohm_m_s": {"best conducting": {"300 K": 0.0012, "600 K": 0.16, "900 K": 1.2}, "second": {"300 K": 0.001, "600 K": 0.16, "900 K": 1.1}, "third": {"300 K": 0.00056, "600 K": 0.092, "900 K": 0.7}}, "undoped_carriers_of_each_sign_per_cm3": {"300 K": 1e+16, "600 K": 1.9e+18, "900 K": 1.9e+19}, "fermi_level_above_the_conduction_band_bottom_eV": {"300 K": [-0.08, -0.02, 0.07, 0.24], "600 K": [-0.19, -0.11, 0.02, 0.2], "900 K": [-0.19, -0.18, -0.06, 0.15]}, "conductivity_mass_in_electron_masses": {"300 K": [0.62, 0.63, 0.64, 0.83], "600 K": [0.71, 0.71, 0.74, 1.0], "900 K": [0.95, 0.95, 0.98, 1.3]}, "seebeck_mass_in_electron_masses": {"300 K": [1.0, 1.0, 1.2, 1.7], "600 K": [1.3, 1.3, 1.4, 1.9], "900 K": [1.7, 1.7, 1.7, 2.0]}, "highest_power_factor_over_relaxation_time_1e10_W_per_m_K2_s": {"300 K": 11, "600 K": 31, "900 K": 50}, "doping_at_that_power_factor_per_cm3": {"300 K": 4e+20, "600 K": 6e+20, "900 K": 1e+21}, "seebeck_coefficient_at_that_power_factor_microvolt_per_K": {"300 K": -80, "600 K": -128, "900 K": -150}, "with_a_coefficient_of_at_least_100_microvolt_per_K": {"highest_power_factor_over_relaxation_time_1e10_W_per_m_K2_s": {"300 K": 10}, "doping_at_that_power_factor_per_cm3": {"300 K": 2e+20}, "seebeck_coefficient_at_that_power_factor_microvolt_per_K": {"300 K": -100}}, "gap_of_these_bands_eV": 0.41}, "ground_state": {"method": "r²SCAN", "program": "dft", "energy_above_hull_meV_per_atom": 0, "magnetic_order": "none"}, "notes_on_the_results": {"notes": ["The undoped crystal's own electrons and holes change the coefficient by 10 μV/K or more up to 10¹⁹ per cm³ at 600 K and up to 10²⁰ at 900 K, and the second set's often at heavier doping and lower temperature too. Those values hang on the gap, and on giving electrons and holes the same relaxation time. r²SCAN usually makes a gap too narrow. HSE06 gives these bands a gap of 0.76 eV.", "The bands have a gap of 0.41 eV, against a gap of 0.44 eV without spin–orbit coupling.", "Within 0.3 eV of their bottom, the conduction bands have minima at the zone-boundary point k = (0.5, 0.5, −0.5) (one valley) and at a point near k = (0.6, 0.5, −0.38) (2 valleys, 0.14 eV higher). Here k is in the reciprocal axes of the conventional cell. Valleys with a barrier of under 15 meV between them count as one.", "The highest power factor is sought among the dopings of 10¹⁷ to 10²¹ per cm³ that give the coefficient the carriers' own sign, and leave the Fermi level within 0.5 eV of the gap. At 900 K it is still rising at one of those limits. At 300 K its coefficient is under 100 μV/K in size, so the carriers' own conduction of heat would leave a poor thermoelectric."]}, "run_times": {"this_property": ["r²SCAN+SOC single point with band energies, 4 runs (12 atoms, 72 k-points): from 33 s (bands at 48 k-points) to 78 s (bands at 171 k-points) on 16 vCPUs (AMD EPYC), summing to 3.9 min.", "BoltzTraP2, band interpolation and Boltzmann transport (12 atoms, 13 bands, 407 irreducible k-points): 6 s on 4 vCPUs (Intel Xeon).", "BoltzTraP2, band interpolation and search for valleys (12 atoms, 13 bands, 407 irreducible k-points): 4 s on 4 vCPUs (Intel Xeon).", "Together these used 63 vCPU-minutes."]}}